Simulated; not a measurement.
{"property": "formation energy and charge levels of a defect in a 2D semiconductor or insulator", "host": "monolayer PdSe₂ (pentagonal)", "formula": "PdSe2", "defect": "Ni on a site of Pd", "symbol": "Ni_Pd", "series": ["Atoms on a site of Pd, in monolayer PdSe₂, with what is put in changing", "Monolayers with Ni on the site of a cation, with the host changing"], "method": "Plane-wave PAW DFT in our DFT code, on a free-standing monolayer that repeats only in its plane, with no symmetry and no vibrations. r²SCAN+rVV10 made 69 rough relaxations in a cell of 48 sites at one k-point, from different sites, remade bonds, random moves and net spins, and from the lowest neutral shapes among 120 relaxations in the learned potential PET-MAD and in another. r²SCAN+rVV10 relaxed the lowest few at each charge in the main cell of 72 sites at Γ, and HSE06, which has no dispersion here, relaxed the lowest few of those, and each charge's shape at the next. r²SCAN+rVV10 also tried HSE06's lowest. rev-vdW-DF2 relaxed only r²SCAN+rVV10's lowest, or failing that HSE06's. Each of these three functionals has its own lattice, which is held. Forces were brought under 0.025 eV/Å. The charges from −2 to +2 were tried. The screened hybrid is a single point on HSE06's structure. It is r²SCAN with a share of exact exchange that follows the sheet's calculated screening, from 7% at short range to 100% at long range. Spin–orbit coupling is only in the values that name it, which are single points with any moment along the normal. Each listed charge's lowest state in the main cell was tested by our DFT code's search for lower electronic states. A charged cell is corrected to a lone defect by our own form of the dielectric-slab correction (after Komsa and others, Phys. Rev. X 4, 031044), with r²SCAN+rVV10's static polarisabilities and the far atoms' potentials.", "lab_check_and_known_error": "This kind missed its lab check for levels, sites and ionisation energies, and passed it for the type of doping. The levels were measured by tunnelling in Mo and W dichalcogenides on substrates, while these sheets are free, and are themselves uncertain by 0.1 to 0.35 eV. With spin–orbit shifts added, HSE06's one-electron levels missed 21 measured depths by 0.30 eV on average (14% of the gap, against a mark of 10%), mostly by being shallower, and ordered 87% of clearly different pairs rightly. Its charge transition levels missed 12 by 0.29 eV (15%), the screened hybrid's by 0.27 (14%), and both ordered only 55% rightly. HSE06 had the measured type of doping in 24 of 26 cases, and the site, shape or spin in 10 of 14, some of them measured on thicker crystals, and two hosts' ionisation energies missed by 3% on average. Before doubtful measurements were set aside those were 25 of 29, 10 of 15 and, for three hosts, 6%. No formation energy was checked against a measurement. In r²SCAN+rVV10, and mostly in Mo and W dichalcogenides, a cell about twice as large moved formation energies and levels by 0.02 eV on average (under 1% of the mean energy or gap), though a shallow carrier's can move by 0.2. In that functional VASP repeated 49 formation energies to 0.02 eV on average (0.7% of their mean size), and 99 levels to under 0.01 eV (0.3% of the gap). In 59 cases from across this kind, a search with three times the starts found an HSE06 state that was over 0.1 eV lower (4% of a typical gap) at 10 of 195 charges, by up to 0.85 eV, though at none in a Mo or W dichalcogenide.", "definitions": "A defect counts as named while its guests stay near their sites and no other atom leaves its own by most of a bond. Other defects of the same atoms, such as swaps, weren't searched in full. Charge transition levels are thermodynamic, between the lowest shapes and spins found at each charge, and include the weakly screened energy of charging a sheet in vacuum. Of the band gaps, only the screened hybrid's and G₀W₀'s have that energy too, so a level just beyond another method's edge (a negative depth) can be inside a free sheet's gap. The screened hybrid's depths can be a few tenths of an eV too large, as its gap is mostly wider than G₀W₀'s and lacks spin–orbit coupling. A substrate or a dielectric would narrow the gap, and make donors and acceptors shallower. A carrier spreads over the cell if its mean weight on the outer half of the atoms is over 60% of that on all. A charge that is only such a carrier isn't counted, and a method that doesn't hold a charge has no value for its levels. A defect that is positive at mid-gap acts as a donor, and one that is negative as an acceptor, while a neutral one may still be a deep trap. There two charges are given where a level lies within 0.1 eV, and a neutral defect's spread carrier counts as given up. The screening length is 2π times the in-plane polarisability. One-electron levels are Kohn–Sham eigenvalues above that method's valence band, aligned by the far atoms with no charge correction. They're among the ten bands on either side of the last filled one, less those that spread over the cell. Without spin or spin–orbit coupling each holds two electrons. HSE06's solid reservoirs have r²SCAN+rVV10's cells, which are scaled to its own minimum unless they hold layers, chains or molecules. In a limit that is rich in one of the host's elements, the monolayer sets the other's, and no further compound is considered. A method in which the monolayer is unstable against its elements has no such limits. Heights count from the bent sheet, and nearest atoms are in Å from the defect's middle, with z along the normal. Moments are Hirshfeld's. A small v is a vacancy.", "notes": ["HSE06 suits metals poorly, so its formation energies that rest on metallic Pd are less sure, though the levels don't rest on that. In HSE06, r²SCAN+rVV10 and rev-vdW-DF2 that metal has a cohesion of about 3.0, 4.4 and 4.0 eV an atom.", "The functionals differ over magnetic metals, and HSE06 suits them least, so formation energies from metallic Ni are less sure, though the levels don't rest on that. In HSE06, r²SCAN+rVV10 and rev-vdW-DF2 that metal has 0.9, 0.7 and 0.6 μB, and a cohesion of 3.4, 4.8 and 4.9 eV an atom.", "At the charge +2, r²SCAN+rVV10 didn't hold a further hole at the defect.", "At the charge +1, HSE06 didn't hold a further hole at the defect.", "At the charge -2, HSE06 didn't hold a further electron at the defect.", "In HSE06 the charge -1 is stable over less than 0.15 eV, which is within the method's error."], "host_values": {"lattice_constants_Å": {"HSE06": [5.681, 5.846], "r²SCAN+rVV10": [5.642, 5.846], "rev-vdW-DF2": [5.678, 5.882]}, "bonds_in_HSE06_Å": {"Se–Se": [2.37], "Pd–Se": [2.43, 2.44]}, "band_gap_eV": {"HSE06": 2.21, "screened hybrid": 2.8, "r²SCAN+rVV10": 1.61, "rev-vdW-DF2": 1.39, "r²SCAN+rVV10 with spin–orbit coupling": 1.6, "G₀W₀ from r²SCAN, on HSE06's structure": 2.54}, "valence_band_from_the_vacuum_eV": {"HSE06": -5.97, "screened hybrid": -6.3, "r²SCAN+rVV10": -5.61, "rev-vdW-DF2": -5.6, "r²SCAN+rVV10 with spin–orbit coupling": -5.61}, "static_screening_length_in_r²SCAN+rVV10_Å": 28.5, "formation_energy_eV_per_formula_unit": {"HSE06": -1.3, "r²SCAN+rVV10": -0.51, "rev-vdW-DF2": -0.38}}, "formation_energy_when_neutral_eV": {"from fcc Ni and fcc Pd": {"HSE06": 0.37, "r²SCAN+rVV10": 0.28, "rev-vdW-DF2": 0.24}, "on the two limits": "They are lower bounds, since a guest's own compounds with the host's elements may form first, which can raise them by several eV.", "Se-rich, with Ni from fcc Ni": {"HSE06": -0.93, "r²SCAN+rVV10": -0.23, "rev-vdW-DF2": -0.14}, "Pd-rich, with Ni from fcc Ni": {"HSE06": 0.37, "r²SCAN+rVV10": 0.28, "rev-vdW-DF2": 0.24}}, "charge_with_the_Fermi_level_at_mid_gap": {"HSE06": "0", "screened hybrid": "0", "r²SCAN+rVV10": "0", "rev-vdW-DF2": "0"}, "charges_stable_within_the_gap": {"HSE06": [0, -1], "screened hybrid": [0, -1]}, "charge_transition_levels": [{"transition": "(0/-1)", "from_the_vacuum_eV": {"HSE06": -3.79, "screened hybrid": -3.71, "r²SCAN+rVV10": -3.69, "rev-vdW-DF2": -3.84, "r²SCAN+rVV10 with spin–orbit coupling": -3.68}, "above_the_valence_band_eV": {"HSE06": 2.19, "screened hybrid": 2.59, "r²SCAN+rVV10": 1.93, "rev-vdW-DF2": 1.76, "r²SCAN+rVV10 with spin–orbit coupling": 1.92}, "below_the_conduction_band_eV": {"HSE06": 0.03, "screened hybrid": 0.21, "r²SCAN+rVV10": -0.32, "rev-vdW-DF2": -0.37, "r²SCAN+rVV10 with spin–orbit coupling": -0.32}}], "agreement_of_the_methods": "HSE06, r²SCAN+rVV10 and rev-vdW-DF2 agree on the sign of the formation energy from the elements, and span 0.13 eV, or 35% of the largest. HSE06, screened hybrid, r²SCAN+rVV10 and rev-vdW-DF2 agree on its charge at mid-gap. From the vacuum, the 4 functionals' (0/-1) levels span 0.15 eV, or 7% of HSE06's gap.", "states": [{"charge": 0, "method": "HSE06", "net_spin_μB": 0, "structure": "One Ni lies on a site of Pd, with 4 Se at 2.33 Å.", "Bader_charges_e": ["Ni +0.42"], "one_electron_levels_in_the_gap_eV": {"HSE06": [], "r²SCAN+rVV10 with spin–orbit coupling": ["0.06 (×2): filled", "1.55 (×2): empty"]}, "nearest_atoms": ["Ni 0.00 0.00 0.00", "Se -0.62 2.14 0.63", "Se 0.62 -2.14 -0.64", "Se -2.14 -0.67 0.64", "Se 2.14 0.67 -0.65", "Se 3.44 -0.68 0.81", "Se -3.44 0.68 -0.82", "Se -0.63 -3.60 0.76", "Se 0.63 3.60 -0.77"]}, {"charge": -1, "method": "HSE06", "net_spin_μB": 1, "structure": "One Ni lies on a site of Pd, with 4 Se at 2.41 (×2) and 2.44 (×2) Å.", "largest_moments_μB": ["Ni 0.81"], "Bader_charges_e": ["Ni +0.42"], "one_electron_levels_in_the_gap_eV": {"HSE06": ["0.10: up, filled, 72% on Se, 26% on Pd", "0.18: up, filled, 63% on Se, 20% on Pd, 17% on Ni", "1.35: up, filled, 67% on Se, 21% on Ni, 12% on Pd", "0.11: down, filled, 72% on Se, 26% on Pd", "0.22: down, filled, 65% on Ni, 28% on Se, 8% on Pd", "0.28: down, filled, 70% on Ni, 24% on Se, 7% on Pd", "0.52: down, filled, 67% on Ni, 25% on Se, 8% on Pd"], "r²SCAN+rVV10 with spin–orbit coupling": ["0.03: filled", "0.21: filled", "0.29: filled", "0.36: filled", "0.55: filled", "1.47: filled"]}, "charge_correction_eV": 0.67, "nearest_atoms": ["Ni 0.00 0.00 0.00", "Se -0.64 2.22 0.68", "Se 0.64 -2.22 -0.68", "Se -2.20 -0.71 0.78", "Se 2.20 0.71 -0.79", "Se 3.45 -0.66 0.69", "Se -3.45 0.66 -0.69", "Se -0.61 -3.61 0.76", "Se 0.61 3.62 -0.77"]}], "lowest_neutral_shapes_of_the_search": [{"method": "r²SCAN+rVV10, roughly, in the small cell", "above_the_lowest_eV": 0.0, "net_spin_μB": 0, "structure": "One Ni lies on a site of Pd, with 4 Se at 2.30 Å."}, {"method": "r²SCAN+rVV10, roughly, in the small cell", "above_the_lowest_eV": 1.38, "net_spin_μB": 0, "structure": "One Se lies 0.07 Å outwards and 1.00 Å sideways from a site of Se, with 1 Se at 2.36 Å and 2 Pd at 2.50 Å. One Se lies 0.19 Å outwards and 1.22 Å sideways from a site of Se, with 1 Ni at 2.33 Å, 1 Se at 2.36 Å and 1 Pd at 2.52 Å. From it, that site's other neighbours are 1 Pd at 3.78 Å. One Ni lies 0.38 Å along the normal and 0.21 Å sideways from a site of Pd, with 4 Se at 2.25, 2.29, 2.33 and 2.38 Å. The sheet bends by 0.4 Å across the cell."}], "run_times": ["r²SCAN+rVV10 single point in our DFT code (48 atoms): 26 s on 4 vCPUs (AMD EPYC).", "r²SCAN+rVV10 rough relaxations of the search, up to eight in turn, in our DFT code, 18 runs (48 atoms): 138 to 3,339 s each on 4 vCPUs (AMD EPYC, Intel Xeon).", "relaxations with a learned potential, and not DFT (48 atoms): 7 s on one shared H100.", "relaxations with the learned potential PET-MAD, and not DFT (48 atoms): 123 s on 16 vCPUs (AMD EPYC).", "r²SCAN+rVV10 single point in our DFT code, 4 runs (72 atoms): 29 to 213 s each on 16 vCPUs (AMD EPYC, Intel Xeon).", "r²SCAN+rVV10 relaxation in our DFT code, 11 runs (72 atoms): 75 to 495 s each on 16 vCPUs (AMD EPYC, Intel Xeon).", "HSE06 single point in our DFT code (72 atoms): 16 s on one H200.", "HSE06 relaxation in our DFT code, 4 runs (72 atoms): 125 to 342 s each on 16 vCPUs (AMD EPYC, Intel Xeon).", "HSE06 relaxation in our DFT code (72 atoms): 22 s on one H200.", "HSE06 search for a lower electronic state in our DFT code, 2 runs (72 atoms): 39 s each on one H200.", "r²SCAN+rVV10 search for a lower electronic state in our DFT code, 2 runs (72 atoms): 175 to 295 s each on 16 vCPUs (AMD EPYC).", "screened hybrid single point in our DFT code (72 atoms): 26 s on one H200.", "screened hybrid single point with a search for a lower electronic state in our DFT code, 2 runs (72 atoms): 37 to 71 s each on one H200.", "rev-vdW-DF2 single point in our DFT code (72 atoms): 23 s on 16 vCPUs (AMD EPYC).", "rev-vdW-DF2 relaxation with a search for a lower electronic state in our DFT code, 2 runs (72 atoms): 28 to 99 s each on 16 vCPUs (AMD EPYC).", "r²SCAN+rVV10 spin–orbit single point in our DFT code (72 atoms): 11 s on one H200.", "r²SCAN+rVV10 spin–orbit single point with a search for a lower electronic state in our DFT code, 2 runs (72 atoms): 15 to 26 s each on one H200."]}